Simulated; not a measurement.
{"formula": "CuZn2InS4", "space_group": "I-42m", "property": "point defect", "of": {"defect": "Cu on Zn's site"}, "method": {"name": "r²SCAN supercell at one k-point, searched from several starting structures in PBEsol, corrected for its size, and set against HSE06's band edges", "program": "VASP 6.6.1, with our DFT code for the band edges and the permittivity, and pydefect 0.10.1 for the correction"}, "notes": ["Charges from +1 to −3 were calculated, in a supercell of 48 atoms whose images lie 10.2 Å apart. There, at one mean-value k-point, away from Γ, VASP relaxed 16 defect structures with PBEsol, and then, with r²SCAN, the best at each charge that the defect held. A relaxation stops, often at its first step in the second functional, once it is predicted to gain under 4 meV more in the first or 8 meV in the second, and that gain is counted. One that runs out of steps may have up to 50 meV left. The size correction (after Kumagai and Oba) uses a static permittivity of 9.5 to 9.8 by axis.", "Where Cu has a partly filled d or f shell, its levels are less sure, since r²SCAN misplaces such a shell.", "The remaining notes are on the crystal's structure and ground state.", "r²SCAN puts Cu's and Ag's filled d levels too high, so such a compound's gap is typically 0.6 to 1.1 eV too narrow, and can close."], "caution": "Some of these results are doubtful; see the notes after them.", "structure": {"cell": {"a": 5.454, "c": 10.958}, "sites": [["Cu", "2a", 0, 0, 0], ["Zn", "4d", 0, 0.5, 0.25], ["In", "2b", 0, 0, 0.5], ["S", "8i", 0.2362, 0.2362, 0.1286]], "relaxed_in": "r²SCAN", "starting_structure": "a calculated one from the Materials Project"}, "values": {"host_band_gap_eV": 2.04, "stable_charges": [0, -1], "transition_levels": [{"charges": "0/-1", "above_valence_band_eV": 0.9, "below_conduction_band_eV": 1.14}], "formation_energy_with_fermi_level_at_valence_band_top_eV": {"0": 0.21, "-1": 1.11}, "formation_energy_with_fermi_level_in_mid_gap_eV": 0.09, "growth_for_these_energies": {"favours_the_defect": "most", "chemical_potentials_from_elements_at_0_K_eV": {"Cu": -0.65, "Zn": -1.96}, "in_equilibrium_with": ["solid ZnS from the Materials Project", "solid CuInS₂ from the Materials Project", "solid Cu₂InS₃ from Alexandria"]}, "opposite_growth": {"chemical_potentials_from_elements_at_0_K_eV": {"Cu": 0.0, "Zn": -0.81}, "in_equilibrium_with": ["solid ZnS from the Materials Project", "solid CuInS₂ from the Materials Project", "solid InS from the Materials Project"], "adds_to_formation_energy_eV": 0.51}, "unpaired_electrons": {"0": 1, "-1": 0}}, "ground_state": {"method": "r²SCAN", "program": "our DFT code", "energy_above_hull_meV_per_atom": 5, "magnetic_order": "none"}, "notes_on_the_results": {"notes": ["Aligned by the mean electrostatic potential, HSE06's valence-band top lies 0.67 eV below r²SCAN's, and its conduction-band bottom 0.16 eV above r²SCAN's, whose gap is 1.21 eV with the supercell's settings. Unless it is said below, a deep level stays put while those edges move, so its depth changes by that edge's shift.", "No positive state was found to be stable in the gap (though the crossing (+1/0) lies only 0.29 eV inside the valence band).", "At a charge of −1, it has 4 S at 2.31 Å, where Zn had 4 S at 2.34 Å. At a charge of 0, with one unpaired electron and 52% of the atoms' spin on four Cu, it has 4 S at 2.31 Å, where Zn had 4 S at 2.34 Å.", "These energies put the crystal 5 meV per atom above its competing phases of other formulas, which is within the functional's error, so it is taken as level with them, which narrows the chemical potentials' range or fixes them.", "The following capture's numbers are only for information, and aren't settled, since its level may in truth be shallow. At a charge of 0 the defect can capture an electron from the conduction-band bottom, which frees 1.14 eV. The atoms then move, by 0.8 amu^½ Å in mass-weighted distance, and give 0.10 eV to phonons, so the emission peaks at 1.03 eV. Of that relaxation, 0.08 eV is the correction for the cell's size, mostly for the ions' polarisation beyond it. The motion and its forces are only those within the cell. They relax too little within the cell for the phonons' energy to be told from noise, but by a classical estimate the band is 0.17 eV wide at half its height at 300 K. As it came, that energy is 28 meV, for a Huang–Rhys factor of 3.7, which is only for information. The two states' parabolas cross 2.6 eV up, which is the classical barrier to capture without light. Any error in HSE06's gap passes into these energies.", "These numbers aren't settled, and are only for information. With the Fermi level at the valence-band top, the formation energy came out at 0.50 eV at a charge of +1.", "With the Fermi level at the valence-band top, the formation energy is 6.76 eV at a charge of −3. By these runs that charge is never stable, and in a larger cell the defect may not keep it.", "With the Fermi level less than 0.93 eV below the conduction-band bottom its energy is below zero, so it would form until it had pushed the Fermi level back.", "The depth of the level (0/−1) is nearly all the valence-band top's move to HSE06's and the size correction, so it may in truth be shallow. Only the nearest neighbours are listed, so longer bonds may be left out."], "on_the_method": {"known_error": "This sort of defect wasn't checked systematically, but donors' levels deeper than 0.1 eV were 0.4 eV from measured ones on average, and anion vacancies' 0.6 eV; formation energies were 0.5 eV off for Schottky and Frenkel pairs, nearly all in halides, and a like calculation of neutral oxygen vacancies was 0.8 eV off."}}, "run_times": {"this_property": ["Our DFT code, r²SCAN single point (8 atoms, 75 k-points): 5 s on 4 vCPUs (Intel Xeon 6975P-C).", "Our DFT code, HSE06 single point (8 atoms, 5×5×5 k-mesh): 33 s on 16 vCPUs (AMD EPYC).", "Our DFT code, r²SCAN single point with band energies (8 atoms, 147 k-points, bands at 4 k-points): 5 s on 4 vCPUs (Intel Xeon 6975P-C).", "Our DFT code, r²SCAN DFPT Γ-point phonons, permittivity and Born charges with their ground state (8 atoms, 147 k-points, further k-points of its own for the field's response): 79 s on 4 vCPUs (Intel Xeon 6975P-C).", "pydefect, finite-size charge corrections, 26 runs: 2 to 3 s each on 4 vCPUs, summing to 54 s.", "Its runs, timed or not, include those on the perfect crystal, and any on an element, but not those behind its hull of competing phases."]}}